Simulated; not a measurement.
{"formula": "RbFeP2O7", "space_group": "P2_1/c", "property": "effective masses", "method": {"name": "r²SCAN+U without spin–orbit coupling or phonons, as the bare bands' conductivity masses, averaged over each edge's carriers at 300 K", "program": "The DFT code and BoltzTraP2 26.3.1"}, "notes": ["A carrier's mass is the harmonic mean over directions.", "The distance to the next band is the least at one k-point, among the states within 0.1 eV of the edge.", "The moments are held in their order, which a real crystal may have lost at 300 K. Another order, even of nearly the same energy, can halve or double a heavy mass.", "Values are capped at 50 mₑ. A heavier mass is only rough, and the interpolation's noise can make it far too light.", "These masses can depend strongly on the U, and with the same U two codes differed by a quarter in one of our tests. Real carriers in such a crystal may hop as small polarons, which are left out.", "Coordinates of k are in the reciprocal axes of the conventional cell.", "The remaining notes are on the crystal's structure and ground state.", "In our tests on oxides, the gap in r²SCAN with a U missed measured ones by 0.5 eV on average, and was about as often too wide as too narrow.", "r²SCAN+U can choose the wrong magnetic order, or give one to a crystal that really has none."], "caution": "Some of these results are doubtful; see the notes after them.", "values": {"electron_mass_mₑ": "over 50", "electron_masses_by_direction_mₑ": {"at 3° from [101]": 28, "at 9° from [10−1]": "over 50", "along b": "over 50"}, "electron_density_of_states_mass_mₑ": 27, "effective_density_of_conduction_states_at_300_K_per_cm3": 3.6e+21, "conduction_bottom_at": "zone-boundary point k = (0, 0.5, 0.5)", "distance_to_the_next_conduction_band_of_its_spin_eV": 0.0, "hole_mass_mₑ": 6.9, "hole_masses_by_direction_mₑ": {"at 7° from [101]": 4.7, "along b": 8.3, "at 13° from [10−1]": 9.8}, "hole_density_of_states_mass_mₑ": 5.3, "effective_density_of_valence_states_at_300_K_per_cm3": 3.1e+20, "valence_top_at": "zone-boundary point k = (0.5, 0, 0)", "distance_to_the_next_valence_band_of_its_spin_eV": 0.06}, "structure": {"cell": {"a": 7.509, "b": 10.04, "c": 8.317, "beta": 105.71}, "sites": [["Rb", "4e", 0.185, 0.1862, 0.0498], ["Fe", "4e", 0.2373, 0.5996, 0.2595], ["P", "4e", 0.1326, 0.5952, 0.8318], ["P", "4e", 0.4347, 0.6333, 0.6871], ["O", "4e", 0.0036, 0.5039, 0.2731], ["O", "4e", 0.0859, 0.7347, 0.7607], ["O", "4e", 0.149, 0.5869, 0.0152], ["O", "4e", 0.3208, 0.6044, 0.5109], ["O", "4e", 0.3319, 0.5556, 0.8075], ["O", "4e", 0.371, 0.0761, 0.77], ["O", "4e", 0.444, 0.7201, 0.2369]], "relaxed_in": "r²SCAN+U (U = 2.5 eV on Fe)", "starting_structure": "a measured one from the Crystallography Open Database"}, "ground_state": {"method": "r²SCAN+U", "program": "dft", "energy_above_hull_meV_per_atom": 0, "magnetic_order": "antiferromagnetic"}, "notes_on_the_results": {"notes": ["The conduction band comes within 0.02 eV of its bottom at the zone-boundary point k = (0.5, 0, 0) too.", "Electrons, whose edge lies at the zone-boundary point k = (0, 0.5, 0.5): 27.6 mₑ at 3° from [101], 310 at 9° from [10−1] and 3600 along b, with a harmonic mean of 75. Their band comes within 0.02 eV of that edge at the zone-boundary point k = (0.5, 0, 0), where the gap counts as direct. Their density-of-states mass, with all bands and valleys, is 27.3 mₑ. At the edge's own wavevector, the next band of its spin lies 0.02 eV higher. Among the states within 0.1 eV of the edge, that vertical distance falls to zero."], "on_the_method": {"known_error": "We have no test on magnets or on bands as narrow as its electrons' and holes', whose masses depend strongly on the functional and the U, and whose real carriers often hop as small polarons."}}, "run_times": {"this_property": ["r²SCAN+U single point with band energies, 5 runs (44 atoms, 72 k-points, spin-polarised): from 52 s (bands at 1 k-point) to 3.9 min (bands at 320 k-points) on 16 vCPUs (AMD EPYC), summing to 12 min.", "BoltzTraP2, band interpolation and Boltzmann transport (44 atoms, 26 bands, 300 irreducible k-points): 9 s on 4 vCPUs (AMD EPYC).", "Together these used 3.1 vCPU-hours."]}}